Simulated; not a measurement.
{"formula": "Ba2HfO4", "space_group": "I4/mmm", "property": "point defect", "of": {"defect": "interstitial Hf"}, "method": {"name": "HSE06 supercell at one k-point, with the atoms held where r²SCAN left them after a search in PBEsol, and corrected for its size", "program": "VASP 6.6.1, with our DFT code for the band gap and the permittivities, and pydefect 0.10.1 for the correction", "known_error": "This sort of defect wasn't checked systematically, but donors' levels deeper than 0.1 eV were 0.3 eV from measured ones on average, and anion vacancies' 0.5 eV."}, "notes": ["Charges from +4 to −2 were calculated, in a supercell of 63 atoms whose images lie 11.1 Å apart. There, at one mean-value k-point, away from Γ, VASP relaxed 18 defect structures with PBEsol, and then, with r²SCAN, the best at each charge that the defect held. A relaxation stops, often at its first step in the second functional, once it is predicted to gain under 4 meV more in the first or 8 meV in the second, and that gain is counted. One that runs out of steps may have up to 50 meV left. The size correction (after Kumagai and Oba) uses a static permittivity of 19 to 34 by axis.", "VASP then ran HSE06 on seven of the defect's structures and on the perfect cell, with the atoms held. Those are the states that were stable in r²SCAN or might become so, and the hybrid hasn't tested any other charge. The valence-band top is the perfect cell's highest level, moved by r²SCAN's step from its k-point to the true top, and the gap of 4.9 eV is HSE06's by our DFT code. These values leave out spin–orbit coupling, which hardly changes the ground state's gap.", "Where Hf has a partly filled d or f shell, its levels are less sure, since its structures and spins are r²SCAN's, and a hybrid too can misplace such a shell.", "Each charge's spin was chosen in PBEsol, at a k-point that splits degenerate levels, so a higher one may be the true one. Only its likeliest places were calculated, so a lower one may have been missed. Only the nearest neighbours are listed, so longer bonds may be left out.", "The remaining notes are on the crystal's structure and ground state.", "The gap in r²SCAN is typically 20 to 30% too narrow, by our tests."], "caution": "Some of these results are doubtful; see the notes after them.", "values": {"host_band_gap_eV": 4.85, "stable_charges": [4, 2, 1, 0], "further_charges_may_be_stable": true, "transition_levels": [{"charges": "+4/+2", "above_valence_band_eV": 3.95, "below_conduction_band_eV": 0.9}, {"charges": "+2/+1", "above_valence_band_eV": 4.77, "below_conduction_band_eV": 0.08}, {"charges": "+1/0", "above_valence_band_eV": null, "below_conduction_band_eV": null}]}, "structure": {"cell": {"a": 4.166, "c": 13.482}, "sites": [["Ba", "4e", 0, 0, 0.3524], ["Hf", "2a", 0, 0, 0], ["O", "4c", 0, 0.5, 0], ["O", "4e", 0, 0, 0.1561]], "relaxed_in": "r²SCAN", "starting_structure": "a calculated one from the Materials Project"}, "ground_state": {"method": "r²SCAN", "program": "our DFT code", "energy_above_hull_meV_per_atom": 0, "magnetic_order": "none"}, "notes_on_the_results": {"notes": ["As the Fermi level rises through the gap, the defect's charge goes from +4 to +2, then +1, then 0. (+4/+2) lies 3.95 eV above the valence-band top and 0.90 eV below the conduction-band bottom. It takes more than one electron at once (negative U), and there the charge +3 lies 0.34 eV higher. (+2/+1) lies 4.77 eV above the valence-band top and 0.08 eV below the conduction-band bottom. (+1/0) isn't settled: at a charge of 0, a further electron may well be held like the one before it, but this method can't show by how much. It isn't known whether the defect can turn negative.", "Counting from the valence-band top, the study from r²SCAN's energies, in the same gap, has (+4/+2) at 3.96 eV; (+2/+1) at 4.65 eV; (+1/0) not settled.", "At a charge of +4, it has 5 O at 1.97 to 2.37 Å, and 3 O atoms have moved 0.6 to 0.7 Å towards it. At a charge of +2, it has 4 O at 2.04 to 2.14 Å, and one Ba atom has moved 1.7 Å away from it. At a charge of +1, with one unpaired electron and 57% of the atoms' spin on one Ba and one Hf, it has 4 O at 2.05 to 2.18 Å, and one Ba atom has moved 1.7 Å away from it.", "These further numbers aren't settled. By HSE06's own states, at +4, +3, +2, +1, 0 and −1, (+1/0) lies 0.39 eV inside the conduction band.", "HSE06 often makes so wide a gap too narrow, by a few tenths of an eV or, in the widest, by over 2 eV, so levels may lie further from one edge or both than is given, and one just inside the true gap may be missed."]}, "run_times": {"this_property": ["Our DFT code, r²SCAN single point (7 atoms, 72 k-points): 5 s on 4 vCPUs (AMD EPYC).", "Our DFT code, HSE06 single point with band energies (7 atoms, 75 k-points, bands at 6 k-points): 46 s on 16 vCPUs (AMD EPYC).", "Our DFT code, r²SCAN single point with band energies (7 atoms, 147 k-points, bands at 4 k-points): 6 s on 4 vCPUs (AMD EPYC).", "Our DFT code, r²SCAN DFPT Γ-point phonons, permittivity and Born charges with their ground state (7 atoms, 72 k-points, further k-points of its own for the field's response): 35 s on 4 vCPUs (AMD EPYC).", "pydefect, finite-size charge corrections, 34 runs: 2 to 4 s each on 4 vCPUs (AMD EPYC), summing to 82 s.", "Its runs, timed or not, include those on the perfect crystal, and the semilocal search for the defect's structures."]}}